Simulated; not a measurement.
{"formula": "CuSO4·5H2O", "space_group": "P-1", "property": "relaxed structure and ground state", "method": {"name": "vdW-DF-cx", "program": "VASP 6.6.1", "in_general": "The crystal is relaxed with density functional theory in VASP, a plane-wave PAW code, using vdW-DF-cx, a nonlocal van der Waals functional, with spin. DFT starts from a learned potential's guess (PET-MAD or PET-OMat) where that lies near the starting structure, and from the starting structure too where the guess goes far. A few collinear magnetic orders are tried wherever a moment survives, and the relaxation keeps the starting symmetry unless such an order lowers it. All this is at 0 K, for perfectly ordered crystals, without zero-point energy, spin–orbit coupling or a Hubbard U. VASP gives the energies, forces and stresses, and our own optimiser moves the atoms and the cell, with the stress corrected for the finite cutoff."}, "values": {"volume_Å3_per_atom": 8.6, "density_g_per_cm3": 2.3, "formation_energy_eV_per_atom": -1.053, "band_gap_eV": 0.88, "least_direct_gap_eV": 0.97, "magnetic_order": "ferromagnetic", "net_spin_moment_μB_per_formula_unit": 1.0, "largest_atomic_spin_moment_μB": 0.69}, "structure": {"cell": {"a": 5.968, "b": 6.007, "c": 10.797, "alpha": 77.77, "beta": 82.27, "gamma": 73.32}, "sites": [["Cu", "1a", 0, 0, 0], ["Cu", "1g", 0, 0.5, 0.5], ["H", "2i", 0.0603, 0.2088, 0.7037], ["H", "2i", 0.1286, 0.3038, 0.0932], ["H", "2i", 0.1546, 0.645, 0.8806], ["H", "2i", 0.2362, 0.7823, 0.509], ["H", "2i", 0.2408, 0.6076, 0.6449], ["H", "2i", 0.3175, 0.8814, 0.3087], ["H", "2i", 0.3175, 0.1784, 0.6264], ["H", "2i", 0.3495, 0.0857, 0.3714], ["H", "2i", 0.3287, 0.1925, 0.8715], ["H", "2i", 0.4209, 0.9017, 0.8864], ["S", "2i", 0.3896, 0.4971, 0.2176], ["O", "2i", 0.0141, 0.7271, 0.9313], ["O", "2i", 0.1405, 0.6946, 0.5746], ["O", "2i", 0.1443, 0.2108, 0.6182], ["O", "2i", 0.223, 0.7371, 0.1919], ["O", "2i", 0.2818, 0.0417, 0.8909], ["O", "2i", 0.3443, 0.3786, 0.3504], ["O", "2i", 0.3732, 0.3499, 0.1251], ["O", "2i", 0.3858, 0.9101, 0.3805], ["O", "2i", 0.3636, 0.4736, 0.798]], "relaxed_in": "vdW-DF-cx", "starting_structure": "a calculated one from the Materials Project", "before_relaxation": {"space_group": "P-1", "cell": {"a": 5.971, "b": 6.057, "c": 10.837, "alpha": 77.61, "beta": 82.36, "gamma": 72.98}, "sites": [["Cu", "1a", 0, 0, 0], ["Cu", "1g", 0, 0.5, 0.5], ["H", "2i", 0.0646, 0.2029, 0.7028], ["H", "2i", 0.1204, 0.3038, 0.0991], ["H", "2i", 0.1644, 0.6391, 0.8808], ["H", "2i", 0.2358, 0.7827, 0.5094], ["H", "2i", 0.2543, 0.6005, 0.6419], ["H", "2i", 0.3062, 0.9056, 0.3048], ["H", "2i", 0.3226, 0.1673, 0.6273], ["H", "2i", 0.3368, 0.1042, 0.3695], ["H", "2i", 0.3431, 0.1832, 0.8766], ["H", "2i", 0.4307, 0.8949, 0.8927], ["S", "2i", 0.3771, 0.5081, 0.215], ["O", "2i", 0.0192, 0.7419, 0.9169], ["O", "2i", 0.1484, 0.6884, 0.5745], ["O", "2i", 0.1497, 0.2063, 0.6179], ["O", "2i", 0.2046, 0.7436, 0.1898], ["O", "2i", 0.2965, 0.0344, 0.9039], ["O", "2i", 0.3361, 0.3913, 0.3482], ["O", "2i", 0.3619, 0.3593, 0.1246], ["O", "2i", 0.3739, 0.93, 0.3772], ["O", "2i", 0.3785, 0.4588, 0.8023]]}}, "measured": ["Measured at an unlisted temperature: a = 5.986 Å, b = 6.141 Å, c = 10.736 Å, α = 77.33°, β = 82.27° and γ = 72.57° (Bacon and Titterton, Zeitschrift für Kristallographie, 1975; COD 9008253). The relaxed volume is 1.4% smaller. In the measured cell, the relaxed fractional coordinates put every atom within 0.20 Å of its measured place."], "notes_on_the_results": {"notes": ["Relaxed CuSO₄·5H₂O: space group P-1, 42 atoms in the primitive cell, 8.60 Å³ per atom, 2.30 g/cm³", "Neighbours: Cu1 and Cu2 have 6 O (4 at 1.91 to 1.97 and 2 at 2.47 to 2.59 Å). H1, H5, H6 and H9 have 1 O at 0.99 to 1.00 Å, and face 1 O at 1.76 to 1.90 Å (O–H···O 150 to 167°). H2, H3, H4, H7, H8 and H10 have 1 O at 1.00 to 1.01 Å, and face 1 O at 1.65 to 1.72 Å (O–H···O 169 to 176°). S has 4 O (2 at 1.49, 1 at 1.50 and 1 at 1.52 Å). O1, O2, O3 and O5 have 2 H at 0.99 to 1.01 Å (108 to 112° apart) and 1 Cu at 1.91 to 1.97 Å. O4 and O6 have 1 S at 1.49 Å and 1 Cu at 2.47 to 2.59 Å (S–O–Cu 128 to 136°). O7 and O9 have 1 S at 1.50 to 1.52 Å. O8 has 2 H at 0.99 and 1.00 Å (106° apart).", "The strongest bonds, judged by their lengths, form separate CuH₈S₂O₁₂, CuO₄H₈ and H₂O groups, and the shortest contact between those is H–O at 1.65 Å. Between atoms other than H it is Cu–O at 2.59 Å.", "DFT ends in this structure both from the starting structure and from a learned potential's guess.", "Formation energy: −1.053 eV per atom, from fcc Cu (space group Fm-3m), H₂ molecules, orthorhombic S₈ (space group Fddd) and O₂ molecules.", "Magnetism: undecided, since a doubled cell would be over our limit of 80 atoms, and so spins that are one cell apart couldn't be opposed, as in Cu–Cu pairs at 5.97 Å and Cu–Cu pairs at 6.01 Å. The results here are for the lowest order that was found without doubling the cell, which is ferromagnetic, with a net moment of 1.00 μB per formula unit (μ₀M = 0.065 T). There too, the lowest states are too close to rank with confidence. The moments within atomic spheres, whose radii are about 0.4 of each atom's shortest bond and so grow with it, are Cu1 0.69, Cu2 0.67, O1 0.03, O2 0.04, O3 0.04, O5 0.03 μB.", "This is the lowest state found from three collinear starts. On the structure relaxed from parallel spins, rougher runs with fewer k-points give the states these energies in meV per Cu, by the share of Cu1–Cu2 pairs that are opposed: parallel, 0; all at 5.60 Å, +0.2; no moments, +303. With each relaxed and with the full k-points, the best other state lies 0.1 meV per Cu higher. In the list, the state at +303 is a metal.", "Band gap (vdW-DF-cx): 0.88 eV, from the top of the valence bands at Γ in the majority spin to the bottom of the conduction bands at the zone-boundary point k = (0.5, 0, 0) in the other. The least direct gap within one spin is 0.97 eV, at the zone-boundary point k = (0.5, 0, 0). Here k is in the reciprocal axes of the conventional cell."]}, "run_times": {"this_calculation": ["The learned potential PET-MAD, first guess at the structure, which DFT may not use (42 atoms): 33 s on 4 vCPUs (AMD EPYC).", "VASP, vdW-DF-cx single point, 7 runs (42 atoms): from 2.0 min (30 k-points, light settings) to 13 min (96 k-points, spin-polarised) on 32 vCPUs, summing to 38 min.", "The learned potential PET-OMat, finite-difference Hessian to precondition DFT's relaxation, 4 runs (42 atoms): 18 to 33 s each on 4 vCPUs, summing to 94 s.", "VASP, vdW-DF-cx relaxation, 4 runs (42 atoms, spin-polarised): from 16 min (60 k-points, 3 steps) to 34 min (32 k-points, 7 steps) on 32 vCPUs, summing to 1.7 h.", "VASP, vdW-DF-cx single point with band energies (42 atoms, 60 k-points, bands at 250 k-points, spin-polarised): 31 min on 32 vCPUs (AMD EPYC).", "Together these used 90 vCPU-hours."]}}